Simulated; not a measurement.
{"material": "amorphous La₀.₈Si₀.₂O₀.₉₇N₀.₄₂ on monolayer MoS₂", "family": "amorphous insulators on monolayer channels", "design": {"channel": "MoS2", "host": "La", "guest": "Si", "share": 0.2, "nitrogen": 0.3}, "what": "one periodic stack of amorphous La₀.₈Si₀.₂O₀.₉₇N₀.₄₂ and monolayer MoS₂, with two interfaces", "formula": "La36Mo12H8N20O46S24Si9", "method": "A stack is periodic, with one perfect trigonal prismatic sheet of 12 formula units between the two faces of a film of the insulator. The film was melted and quenched alone by the learned potential PET-MAD, with every mass set to 25 u, and four hydrogens on each face, which extra anions balance (two H₂O in an oxide). Restraints kept it within 21 Å, the anions apart, and each hydrogen on an anion near its face. That potential, with D3's dispersion, laid the sheet on the film and set the stack's height. Then r²SCAN+rVV10 relaxed its atoms for up to about eight steps at Γ, and r²SCAN at one other k-point lined up the sheet and the film's middle by the potentials at their atoms. The insulator's edges are medians over 6 cells of the glass alone, which PET-MAD quenched and r²SCAN relaxed. They are from PBE0 with 1/ε∞ of exact exchange, in one snapshot of PET-MAD's zero-point and 300 K vibrations. The sheet is cut from the 2H crystal, as r²SCAN+rVV10 relaxes that. Its edges are the free sheet's in HSE06, each moved as spin–orbit coupling moves r²SCAN's. The code is our DFT code, but for the crystal, the spin–orbit shifts and the glass's ε∞, which are VASP's.", "check_against_measurements": {"summary": "This method failed its check, against 20 barriers for holes by photoemission on MoS₂ and WS₂ of one or more layers. A change of insulator was 1.31 eV off (root mean square), where 0.5 was allowed and predicting no change gives 1.28. The values were 1.0 eV off, and the worst, one each of TiO₂ and ZnO, 2.5 eV. Three changes of channel on silica were 0.95 eV off, against 0.57. Six conduction edges by internal photoemission were from 0.4 eV too low to 1.4 eV too high. These figures are from before hydrogen was tethered to the anions in the melt. The channel's gap, which the barrier for electrons subtracts, is unchecked, as are the density, the permittivity and the bonds.", "properties": {}}, "caveats": ["The barriers rest on the dipoles of the film's faces, which the potential and the assumed amount of hydrogen set, and the standard errors leave that out. The potential feels no long-range field, and nothing keeps a film unpolarised. So a stack's barriers are for the film's middle, between faces whose own can differ by 2 eV. An insulator that is grown on a sheet may meet it quite differently, and its screening of the sheet's gap isn't included.", "A stack has a gap if r²SCAN gives it over 0.3 eV at its one k-point. The others are averaged in, and the mean is unsound if they are the majority.", "By our own rule, a cell is partly crystallised if its cations' strongest Bragg peak is over half a perfect crystal's. Glassy ones have 0.15 to 0.4 of it, and some lie between.", "The hybrid's gaps of these glasses can miss those of real films by about 2 eV either way. Silica's is 9.9 eV against a measured 8.9 (Afanas'ev and Stesmans, 2000).", "The quick quench leaves defects in some films, such as molecules of water, or silicon with under four anions."], "this_stack": {"electron_barrier_ev": null, "hole_barrier_ev": null, "r2scan_gap_at_one_k_point_ev": 0.056}, "mean_of_all_stacks": {"electron_barrier_ev": null, "hole_barrier_ev": null, "percent_with_a_gap": 6.667}, "partly_crystallised": false, "strongest_bragg_peak_of_the_cations": 0.292, "closest_pair_across_without_hydrogen": {"atoms": "S–O", "angstrom": 2.83}, "hydrogens_on_no_anion": 0, "oxygens_with_two_or_more_hydrogens": 0, "silicons_with_under_four_anions": 0, "quench_ps": 15.0, "structure_from_learned_potential": {"lattice_angstrom": [[11.0, 0.0, 0.0], [-5.5, 9.526, 0.0], [0.0, 0.0, 27.143]], "sites_fractional": [["Mo", 0.1492, 0.6636, 0.0654], ["S", 0.8165, 0.3304, 0.0084], ["S", 0.8179, 0.3307, 0.1231], ["Mo", 0.3147, 0.9959, 0.0664], ["S", 0.9831, 0.6633, 0.008], ["S", 0.9834, 0.6641, 0.1229], ["Mo", 0.1481, 0.1622, 0.0646], ["S", 0.8168, 0.8303, 0.0072], ["S", 0.8149, 0.8303, 0.1213], ["Mo", 0.3147, 0.4958, 0.0639], ["S", 0.9823, 0.1636, 0.0076], ["S", 0.9827, 0.1636, 0.1223], ["Mo", 0.481, 0.8297, 0.065], ["S", 0.1478, 0.497, 0.0075], ["S", 0.1499, 0.4965, 0.1222], ["Mo", 0.4819, 0.3297, 0.0652], ["S", 0.1495, 0.9957, 0.008], ["S", 0.1478, 0.9972, 0.123], ["Mo", 0.6495, 0.6638, 0.0643], ["S", 0.3161, 0.3289, 0.0067], ["S", 0.3141, 0.3292, 0.1209], ["Mo", 0.8168, 0.9969, 0.0647], ["S", 0.4831, 0.6646, 0.0071], ["S", 0.4805, 0.6624, 0.1209], ["Mo", 0.6497, 0.1648, 0.0659], ["S", 0.3156, 0.831, 0.0082], ["S", 0.3159, 0.8292, 0.123], ["Mo", 0.8185, 0.4972, 0.0656], ["S", 0.48, 0.1627, 0.0097], ["S", 0.4825, 0.1648, 0.1233], ["Mo", 0.9828, 0.8296, 0.0652], ["S", 0.6509, 0.4964, 0.008], ["S", 0.65, 0.4967, 0.1217], ["Mo", 0.9828, 0.3301, 0.0652], ["S", 0.6491, 0.9968, 0.0087], ["S", 0.6484, 0.9961, 0.122], ["O", 0.3881, 0.052, 0.5447], ["La", 0.9154, 0.4756, 0.6238], ["N", 0.1816, 0.5841, 0.599], ["N", 0.7735, 0.8544, 0.3855], ["La", 0.1456, 0.536, 0.828], ["O", 0.6508, 0.1113, 0.8323], ["O", 0.0014, 0.7506, 0.6974], ["O", 0.5263, 0.2805, 0.3429], ["La", 0.1394, 0.9267, 0.8193], ["La", 0.5663, 0.7328, 0.3402], ["La", 0.6327, 0.0582, 0.6651], ["La", 0.5227, 0.3508, 0.708], ["O", 0.3195, 0.529, 0.3407], ["La", 0.6284, 0.5538, 0.5638], ["N", 0.1678, 0.1616, 0.8155], ["N", 0.2553, 0.5445, 0.7061], ["O", 0.7357, 0.058, 0.5427], ["La", 0.1591, 0.8277, 0.4116], ["O", 0.3853, 0.4557, 0.2277], ["N", 0.7618, 0.7436, 0.5102], ["La", 0.7634, 0.6502, 0.4305], ["N", 0.9894, 0.6571, 0.7985], ["La", 0.4603, 0.9727, 0.7775], ["Si", 0.1351, 0.464, 0.5534], ["O", 0.4111, 0.1048, 0.8487], ["N", 0.2644, 0.2748, 0.4454], ["N", 0.5491, 0.5444, 0.6504], ["N", 0.6549, 0.3602, 0.8574], ["O", 0.3306, 0.5058, 0.8419], ["O", 0.7741, 0.5402, 0.7334], ["La", 0.2487, 0.7413, 0.6749], ["La", 0.1589, 0.0224, 0.6787], ["O", 0.1962, 0.8794, 0.6096], ["Si", 0.9062, 0.1138, 0.7], ["La", 0.6298, 0.6468, 0.2193], ["O", 0.1058, 0.0673, 0.597], ["La", 0.2958, 0.4287, 0.6447], ["La", 0.8018, 0.1319, 0.359], ["Si", 0.5118, 0.9734, 0.4247], ["O", 0.5314, 0.5274, 0.4072], ["O", 0.3969, 0.1277, 0.6423], ["La", 0.9605, 0.9078, 0.3263], ["O", 0.8714, 0.854, 0.2362], ["O", 0.2084, 0.5389, 0.5018], ["Si", 0.5769, 0.1808, 0.8661], ["O", 0.2296, 0.822, 0.3284], ["O", 0.6671, 0.1209, 0.285], ["O", 0.185, 0.3478, 0.5644], ["O", 0.9356, 0.5283, 0.2594], ["N", 0.0783, 0.3346, 0.77], ["O", 0.597, 0.1973, 0.731], ["N", 0.2757, 0.2679, 0.7144], ["N", 0.9877, 0.4989, 0.7137], ["Si", 0.0955, 0.1352, 0.4367], ["Si", 0.1569, 0.2304, 0.7606], ["La", 0.7668, 0.0353, 0.2349], ["N", 0.6142, 0.56, 0.2942], ["O", 0.5156, 0.458, 0.7848], ["O", 0.9207, 0.6819, 0.3645], ["O", 0.6951, 0.7556, 0.761], ["N", 0.0336, 0.0415, 0.4919], ["O", 0.9007, 0.3769, 0.3586], ["O", 0.1013, 0.0322, 0.3928], ["O", 0.3341, 0.747, 0.8061], ["N", 0.1477, 0.5995, 0.4073], ["O", 0.2525, 0.9518, 0.7447], ["Si", 0.9509, 0.6213, 0.7378], ["N", 0.788, 0.1078, 0.7417], ["La", 0.7583, 0.6308, 0.8158], ["O", 0.7138, 0.2677, 0.6102], ["O", 0.6055, 0.1567, 0.9231], ["La", 0.3827, 0.3681, 0.3069], ["La", 0.4924, 0.2853, 0.4282], ["La", 0.7612, 0.7402, 0.6812], ["N", 0.9402, 0.2923, 0.8657], ["La", 0.2659, 0.1963, 0.5305], ["La", 0.7749, 0.9515, 0.473], ["La", 0.9422, 0.1413, 0.5861], ["O", 0.913, 0.8709, 0.8382], ["O", 0.5155, 0.3427, 0.522], ["La", 0.3186, 0.5145, 0.4289], ["La", 0.431, 0.0376, 0.3178], ["O", 0.9831, 0.1928, 0.4236], ["La", 0.9588, 0.422, 0.4435], ["O", 0.4709, 0.8502, 0.7093], ["O", 0.4708, 0.838, 0.4614], ["N", 0.3955, 0.0289, 0.4172], ["Si", 0.0835, 0.4142, 0.7145], ["O", 0.6672, 0.1033, 0.444], ["La", 0.3857, 0.3343, 0.8504], ["La", 0.6534, 0.2079, 0.5287], ["O", 0.9625, 0.3741, 0.5455], ["La", 0.133, 0.5804, 0.3241], ["La", 0.7626, 0.466, 0.3191], ["La", 0.3075, 0.7792, 0.5299], ["La", 0.9932, 0.8408, 0.5481], ["La", 0.4488, 0.6354, 0.765], ["N", 0.0096, 0.2788, 0.6701], ["O", 0.6031, 0.8178, 0.2583], ["La", 0.8011, 0.3071, 0.7779], ["O", 0.9112, 0.0823, 0.2982], ["O", 0.7463, 0.4223, 0.4529], ["O", 0.2699, 0.116, 0.2805], ["O", 0.44, 0.9163, 0.6107], ["La", 0.8805, 0.0539, 0.8165], ["Si", 0.359, 0.0055, 0.6023], ["O", 0.1132, 0.7695, 0.4982], ["O", 0.5474, 0.937, 0.3689], ["O", 0.0112, 0.075, 0.7353], ["N", 0.8259, 0.9877, 0.6555], ["O", 0.8425, 0.6325, 0.6001], ["H", 0.3161, 0.417, 0.2019], ["H", 0.9523, 0.5499, 0.2249], ["H", 0.2406, 0.0929, 0.2467], ["H", 0.9372, 0.8668, 0.2105], ["H", 0.7221, 0.4025, 0.8867], ["H", 0.8753, 0.2734, 0.8951], ["H", 0.0255, 0.2917, 0.8809], ["H", 0.5876, 0.0664, 0.9344]]}, "structure_after_r2scan": {"lattice_angstrom": [[11.0, 0.0, 0.0], [-5.5, 9.526, 0.0], [0.0, 0.0, 27.143]], "sites_fractional": [["Mo", 0.102, 0.6418, 0.0635], ["S", 0.7686, 0.3087, 0.0065], ["S", 0.7693, 0.3096, 0.1211], ["Mo", 0.2687, 0.9756, 0.064], ["S", 0.9358, 0.6423, 0.0058], ["S", 0.935, 0.6426, 0.1208], ["Mo", 0.1015, 0.1409, 0.063], ["S", 0.7687, 0.8093, 0.0054], ["S", 0.7673, 0.808, 0.1201], ["Mo", 0.2684, 0.4755, 0.063], ["S", 0.9347, 0.142, 0.006], ["S", 0.9364, 0.1429, 0.1206], ["Mo", 0.4343, 0.8068, 0.0642], ["S", 0.1016, 0.4757, 0.0057], ["S", 0.1023, 0.4756, 0.1208], ["Mo", 0.4343, 0.3078, 0.0636], ["S", 0.1027, 0.975, 0.0058], ["S", 0.1017, 0.9754, 0.1208], ["Mo", 0.6014, 0.6423, 0.0626], ["S", 0.2685, 0.3082, 0.0056], ["S", 0.2668, 0.3076, 0.1201], ["Mo", 0.769, 0.9751, 0.0636], ["S", 0.4344, 0.6423, 0.0057], ["S", 0.4355, 0.6405, 0.1209], ["Mo", 0.6015, 0.1433, 0.064], ["S", 0.2693, 0.8091, 0.0065], ["S", 0.2677, 0.8079, 0.1212], ["Mo", 0.7695, 0.4756, 0.0632], ["S", 0.4341, 0.1419, 0.0069], ["S", 0.4348, 0.1426, 0.1216], ["Mo", 0.9351, 0.809, 0.0631], ["S", 0.6015, 0.4744, 0.0057], ["S", 0.6028, 0.4757, 0.1198], ["Mo", 0.9354, 0.3096, 0.0634], ["S", 0.6011, 0.9737, 0.008], ["S", 0.6018, 0.9755, 0.1213], ["O", 0.3591, 0.0396, 0.5443], ["La", 0.9243, 0.4741, 0.623], ["N", 0.1971, 0.5876, 0.599], ["N", 0.7997, 0.8865, 0.3762], ["La", 0.153, 0.5338, 0.8358], ["O", 0.6607, 0.1141, 0.8362], ["O", 0.0033, 0.753, 0.7029], ["O", 0.5446, 0.2987, 0.3405], ["La", 0.1449, 0.9204, 0.8196], ["La", 0.5765, 0.7492, 0.3373], ["La", 0.6434, 0.055, 0.6685], ["La", 0.5312, 0.3469, 0.7086], ["O", 0.3266, 0.5329, 0.3351], ["La", 0.6465, 0.5603, 0.5616], ["N", 0.1751, 0.1599, 0.8188], ["N", 0.267, 0.5427, 0.7063], ["O", 0.7614, 0.0596, 0.5437], ["La", 0.1833, 0.8514, 0.4121], ["O", 0.4473, 0.4405, 0.2202], ["N", 0.7767, 0.761, 0.5108], ["La", 0.7898, 0.6956, 0.4255], ["N", 0.9911, 0.6463, 0.8016], ["La", 0.4694, 0.9698, 0.7799], ["Si", 0.1489, 0.4684, 0.5529], ["O", 0.4176, 0.1028, 0.8502], ["N", 0.2869, 0.2844, 0.4441], ["N", 0.561, 0.5415, 0.6484], ["N", 0.6581, 0.3579, 0.8643], ["O", 0.341, 0.5061, 0.8485], ["O", 0.7795, 0.5303, 0.7355], ["La", 0.2505, 0.7361, 0.679], ["La", 0.1634, 0.0229, 0.6807], ["O", 0.2049, 0.8736, 0.6162], ["Si", 0.9165, 0.1141, 0.7047], ["La", 0.6858, 0.6434, 0.2254], ["O", 0.1182, 0.0706, 0.5966], ["La", 0.3081, 0.4305, 0.6447], ["La", 0.8332, 0.1408, 0.3552], ["Si", 0.5436, 0.0194, 0.429], ["O", 0.5494, 0.5759, 0.4097], ["O", 0.4006, 0.1354, 0.6409], ["La", 0.0005, 0.9318, 0.318], ["O", 0.9087, 0.881, 0.2269], ["O", 0.2264, 0.5438, 0.5013], ["Si", 0.581, 0.1785, 0.8691], ["O", 0.2625, 0.8391, 0.3287], ["O", 0.6766, 0.1006, 0.2839], ["O", 0.1955, 0.35, 0.5642], ["O", 0.9106, 0.5733, 0.2551], ["N", 0.0947, 0.3422, 0.7736], ["O", 0.606, 0.1936, 0.7327], ["N", 0.2865, 0.2706, 0.7172], ["N", 0.0029, 0.5046, 0.7141], ["Si", 0.1184, 0.1461, 0.4335], ["Si", 0.1691, 0.2333, 0.7638], ["La", 0.7834, 0.0316, 0.2306], ["N", 0.6339, 0.578, 0.3011], ["O", 0.5219, 0.4513, 0.7884], ["O", 0.9614, 0.7234, 0.3619], ["O", 0.6937, 0.7423, 0.762], ["N", 0.0529, 0.0401, 0.4861], ["O", 0.9269, 0.3891, 0.356], ["O", 0.1258, 0.0529, 0.3868], ["O", 0.3346, 0.7421, 0.8084], ["N", 0.1632, 0.6146, 0.4062], ["O", 0.2625, 0.9508, 0.7456], ["Si", 0.9565, 0.6174, 0.7403], ["N", 0.7993, 0.1068, 0.747], ["La", 0.7623, 0.6254, 0.818], ["O", 0.7301, 0.2601, 0.6137], ["O", 0.5937, 0.1353, 0.9261], ["La", 0.3988, 0.3748, 0.3045], ["La", 0.5228, 0.3094, 0.4286], ["La", 0.7666, 0.7383, 0.6828], ["N", 0.9514, 0.2868, 0.8743], ["La", 0.2815, 0.2069, 0.5289], ["La", 0.7982, 0.9757, 0.473], ["La", 0.9564, 0.1484, 0.5914], ["O", 0.9197, 0.8674, 0.8403], ["O", 0.5463, 0.339, 0.5202], ["La", 0.3176, 0.5095, 0.4245], ["La", 0.4567, 0.0552, 0.32], ["O", 0.0079, 0.208, 0.4229], ["La", 0.9636, 0.4405, 0.4436], ["O", 0.4757, 0.8512, 0.71], ["O", 0.5065, 0.9073, 0.475], ["N", 0.42, 0.0599, 0.4142], ["Si", 0.0957, 0.4165, 0.7172], ["O", 0.6958, 0.1592, 0.4472], ["La", 0.3914, 0.33, 0.8537], ["La", 0.63, 0.1649, 0.5376], ["O", 0.977, 0.3822, 0.5451], ["La", 0.146, 0.598, 0.3245], ["La", 0.7842, 0.4866, 0.3303], ["La", 0.3114, 0.7796, 0.5307], ["La", 0.009, 0.8489, 0.5469], ["La", 0.4475, 0.6228, 0.7683], ["N", 0.0183, 0.278, 0.6745], ["O", 0.6318, 0.8091, 0.2518], ["La", 0.8081, 0.3075, 0.7797], ["O", 0.9434, 0.1045, 0.2905], ["O", 0.7742, 0.4748, 0.4246], ["O", 0.2764, 0.1176, 0.2789], ["O", 0.4684, 0.9471, 0.6036], ["La", 0.8997, 0.061, 0.8217], ["Si", 0.3587, 0.0073, 0.6032], ["O", 0.1139, 0.7602, 0.4959], ["O", 0.5826, 0.9652, 0.3777], ["O", 0.024, 0.079, 0.7395], ["N", 0.8387, 0.9884, 0.6601], ["O", 0.8569, 0.6335, 0.5973], ["H", 0.3756, 0.4016, 0.1954], ["H", 0.9365, 0.5546, 0.2231], ["H", 0.2588, 0.1103, 0.2439], ["H", 0.9846, 0.8984, 0.2049], ["H", 0.7312, 0.3987, 0.8919], ["H", 0.8719, 0.2635, 0.8987], ["H", 0.0313, 0.2961, 0.8964], ["H", 0.5898, 0.0462, 0.9286]]}, "definitions": "The barrier for holes is the channel's valence edge less the insulator's, and that for electrons is the insulator's conduction edge less the channel's. By our own rule, the glass's valence edge passes over one filled level for every 20 anions, which in oxides usually puts it 0.2 to 0.7 eV under the highest, and with nitrogen can put it further. Its conduction edge passes over up to as many empty levels that are spread over fewer than ten atoms.", "notes_on_the_results": {"why_null": "Most of this design's stacks have no gap, so charge can cross their interfaces and pin the line-up. The mean barriers are left null, as are those of each stack with no gap."}, "run_times": ["r²SCAN and HSE06 on the channel in our DFT code, 2 runs (3 to 12 atoms): 8 to 30 s each on 16 vCPUs (AMD EPYC, Intel Xeon).", "melt, quench and vibrations of the glass with PET-MAD, 6 runs (98 atoms): 1,778 to 2,466 s each on 4 vCPUs (AMD EPYC).", "r²SCAN relaxation of the glass in our DFT code, 6 runs (98 atoms): 191 to 949 s each on 16 vCPUs (AMD EPYC, Intel Xeon).", "levels of the glass in our DFT code, once with HSE06 and twice with dielectric-dependent PBE0, 6 runs (98 atoms): 305 to 619 s each on 16 vCPUs (AMD EPYC, Intel Xeon).", "melt and quench of the film with PET-MAD, 16 runs (119 atoms): 1,715 to 2,528 s each on 4 vCPUs (AMD EPYC).", "relaxation of the sheet on the film with PET-MAD and D3, 16 runs (155 atoms): 353 to 693 s each on 4 vCPUs (AMD EPYC).", "r²SCAN+rVV10 relaxation of the stack in our DFT code, 15 runs (155 atoms): 92 to 484 s each on 16 vCPUs (AMD EPYC, Intel Xeon).", "r²SCAN+rVV10 relaxation of the stack in our DFT code, with no result as it stopped with an error, 2 runs: 396 to 508 s each on 16 vCPUs (AMD EPYC)."]}